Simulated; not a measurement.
{"formula": "C4H6O2N2", "space_group": "P2_1/c", "property": "effective masses", "method": {"name": "r²SCAN+rVV10 without spin–orbit coupling or phonons, as the bare bands' conductivity masses, averaged over each edge's carriers at 300 K", "program": "The DFT code and BoltzTraP2 26.3.1", "known_error": "We have no test on crystals of molecules, whose masses depend strongly on the functional, and whose real carriers often hop as small polarons."}, "notes": ["A carrier's mass is the harmonic mean over directions.", "The distance to the next band is the least at one k-point, among the states within 0.1 eV of the edge.", "Coordinates of k are in the reciprocal axes of the conventional cell.", "The remaining notes are on the crystal's structure and ground state.", "In a crystal of molecules, the gap in r²SCAN+rVV10 was typically 35 to 45% narrower than by G₀W₀ in our tests."], "values": {"electron_mass_mₑ": 2.6, "electron_masses_by_direction_mₑ": {"at 21° from [101]": 1.2, "along b": 4.9, "at 5° from [10−1]": 7.7}, "electron_density_of_states_mass_mₑ": 4.3, "effective_density_of_conduction_states_at_300_K_per_cm3": 2.3e+20, "conduction_bottom_at": "Γ", "distance_to_the_next_conduction_band_eV": 0.0, "hole_mass_mₑ": 1.7, "hole_masses_by_direction_mₑ": {"at 2° from [101]": 0.9, "along b": 1.9, "at 14° from [10−1]": 12}, "hole_density_of_states_mass_mₑ": 3.0, "effective_density_of_valence_states_at_300_K_per_cm3": 1.3e+20, "valence_top_at": "zone-boundary point k = (0.5, 0, 0)", "distance_to_the_next_valence_band_eV": 0.0}, "structure": {"cell": {"a": 3.806, "b": 11.475, "c": 5.07, "beta": 94.91}, "sites": [["C", "4e", 0.0209, 0.1243, 0.4433], ["C", "4e", 0.2188, 0.0709, 0.6818], ["H", "4e", 0.1522, 0.6913, 0.9846], ["H", "4e", 0.2111, 0.17, 0.3305], ["H", "4e", 0.3266, 0.576, 0.3905], ["O", "4e", 0.409, 0.1347, 0.8327], ["N", "4e", 0.1849, 0.5428, 0.2245]], "relaxed_in": "r²SCAN+rVV10", "starting_structure": "a measured one from the Crystallography Open Database"}, "ground_state": {"method": "r²SCAN+rVV10", "program": "dft", "energy_above_hull_meV_per_atom": 145, "magnetic_order": "none"}, "run_times": {"this_property": ["r²SCAN+rVV10 single point with band energies, 6 runs (28 atoms, 48 k-points): from 5 s (bands at 258 k-points) to 15 s (bands at 320 k-points) on 16 vCPUs, summing to 52 s.", "r²SCAN+rVV10 single point with band energies (28 atoms, 48 k-points, bands at 1 k-point): 11 s on 4 vCPUs (Intel Xeon).", "BoltzTraP2, band interpolation and Boltzmann transport (28 atoms, 6 bands, 620 irreducible k-points): 30 s on 4 vCPUs (Intel Xeon).", "Together these used 17 vCPU-minutes."]}}